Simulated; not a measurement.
{"formula": "AgAlS2", "space_group": "Pna2_1", "property": "lattice thermal conductivity", "of": {"temperature_K": 600}, "method": {"name": "the phonons' Boltzmann equation with three-phonon, four-phonon and isotope scattering, and wave-like tunnelling between branches, on forces from r²SCAN", "program": "The DFT code, phono3py 4.13 and FourPhonon 1.3, with our own scripts for the force constants", "known_error": "In our tests near 300 K, some in PBEsol, crystals that were too anharmonic for this method or had imaginary modes came out at 0.3 to 4 times the measured value."}, "notes": ["The crystal is taken as perfectly ordered, and any mixing of its elements on one kind of site, as in a solid solution, would usually lower the conductivity, and greatly if their masses differ widely.", "An element's sites are numbered in the order in which the structure lists them.", "Wavevectors q are in the reciprocal axes of the conventional cell.", "The remaining notes are on the crystal's structure and ground state.", "r²SCAN puts Cu's and Ag's filled d levels too high, so such a compound's gap is typically 0.6 to 1.1 eV too narrow, and can close."], "caution": "Some of these results are doubtful; see the notes after them.", "structure": {"cell": {"a": 6.596, "b": 8.007, "c": 6.456}, "sites": [["Ag", "4a", 0.0853, 0.1262, 0], ["Al", "4a", 0.0702, 0.6255, 0.008], ["S", "4a", 0.0564, 0.6054, 0.6584], ["S", "4a", 0.1012, 0.1437, 0.6075]], "relaxed_in": "r²SCAN", "starting_structure": "a guess, made by putting other elements into another crystal's structure, and relaxing or resizing it with learned potentials"}, "values": {"conductivity_W_per_m_K": null}, "ground_state": {"method": "r²SCAN", "program": "dft", "energy_above_hull_meV_per_atom": 0, "magnetic_order": "none"}, "notes_on_the_results": {"notes": ["The conductivity isn't settled, since at 600 K the calculated widths of its phonons are on average 9.3% of their frequencies, and we trust this perturbation theory only up to 8%. The fitted force constants give no imaginary phonon.", "The solution itself came to 0.62 W/(m K), as a mean over directions. That and the figures below may be far off, and count as no values. In our tests, crystals that were too anharmonic mostly came out at 0.4 to 0.9 times their measured conductivities, but CuI at 4 times. The force constants were fitted to the forces in 86 randomly displaced supercells, with Born charges found by perturbation theory with r²SCAN.", "By direction, the solution came to 0.62 W/(m K) along a, 0.61 along b and 0.64 along c.", "The heat capacity is 1.88 MJ/(m³ K). In displacements as large as classical thermal motion's, the cubic forces are 29% of the harmonic ones. The strongest bonds set that figure, which says little of a loosely held atom. Over all the modes, most of which carry little heat, the phonons' widths are on average 9.3% of their frequencies. Four-phonon collisions make 32% of the scattering of those that carry the heat.", "Half of the heat is carried by phonons below 31 cm⁻¹, and nine tenths below 344, in a spectrum that reaches 494 and whose widest gap runs from 248 to 288. Half is carried by free paths of over 5.3 nm, in modes that hold 0.51% of the heat capacity. Half is carried by phonons that are faster than 1.8 km/s, and half by those that live longer than 3.2 ps. These medians follow whichever modes still carry the heat, so more scattering can raise them.", "By frequency, in steps of 50 cm⁻¹ from zero, the shares of the heat are 62, 5, 7, 5, 2, 1, 10, 3 and 2%, with 3% above 450. By branch, counted from the lowest at each wavevector, the first 6 carry 24, 24, 10, 2, 1 and 1%, and the other 42 together 39%.", "These are the 8 modes with the largest shares of the heat on this mesh of 441 wavevectors, each with its number of equivalent wavevectors, its frequency, speed and lifetime, and their joint share: branch 1 at q = (1/7, 0, 0), ×2, 15 cm⁻¹, 2.0 km/s, 43 ps, 5.8%; branch 2 at q = (0, 1/7, 0), ×2, 14 cm⁻¹, 2.2 km/s, 40 ps, 5.1%; branch 2 at q = (1/7, 1/7, 0), ×4, 20 cm⁻¹, 1.9 km/s, 25 ps, 4.7%; branch 3 at q = (0, 1/7, 0), ×2, 29 cm⁻¹, 4.4 km/s, 9.4 ps, 4.7%; branch 1 at q = (0, 0, 1/9), ×2, 11 cm⁻¹, 1.8 km/s, 48 ps, 3.9%; branch 2 at q = (0, 1/7, 1/9), ×4, 21 cm⁻¹, 2.4 km/s, 13 ps, 3.2%; branch 1 at q = (1/7, 1/7, 0), ×4, 19 cm⁻¹, 1.8 km/s, 14 ps, 2.4%; branch 1 at q = (1/7, 1/7, 1/9), ×8, 22 cm⁻¹, 1.8 km/s, 8.7 ps, 2.3%. The modes nearest Γ also stand for the longer waves that the mesh misses, so their shares, and those of the lowest frequencies, depend on the mesh. The four-phonon rates are sampled at random, so the lifetime and share of a mode that is scattered mostly that way can be far off.", "It would be 34% higher without four-phonon scattering, the same with one isotope of each element, and the same by relaxation times. Tunnelling between modes gives 41% of it, or 0.26 W/(m K), which is left out of the shares of the heat above. Our own correction for the longest sound waves, which phono3py's mesh samples poorly, gives 10% of the conductivity. In grains of 100 nm, whose walls scatter every phonon, it is 0.56 W/(m K), or 90% as much. Of the heat in those grains, tunnelling aside, half is carried below 41 cm⁻¹ and nine tenths below 350, and the lowest three branches carry 49%. With the bulk crystal's tunnelling, the conductivity within such a grain is 0.56 W/(m K) along a, 0.54 along b and 0.59 along c. Tunnelling isn't calculated again for the mean values without four-phonon scattering, with one isotope of each element and in grains, but is held at 0.26 W/(m K).", "By the fitted force constants, the lowest optical mode at Γ is 36 cm⁻¹, with 87% of its kinetic energy on Ag and 12% on S; and the lowest mode of the waves that double the cell, at q = (0, 1/2, 0), is 33 cm⁻¹, with 79% of its kinetic energy on Ag and 16% on S (10% on S2). Under 40 cm⁻¹ the fit can be off by tens of cm⁻¹, and can hide a weak instability.", "At 600 K its phonons are strongly damped. Heat then also shifts their frequencies, which is left out, and can change the value by a third or more.", "A separate calculation of its harmonic spectrum, by frozen waves, found no imaginary mode at its own wavevectors."]}, "run_times": {"this_property": ["Drawing of randomly displaced supercells: 1 s on 4 vCPUs (AMD EPYC).", "r²SCAN single point, 90 runs: from 8 s (48 atoms, 6 k-points) to 30 s (80 atoms, 12 k-points) on 16 vCPUs (AMD EPYC), summing to 24 min.", "r²SCAN DFPT permittivity and Born charges with their ground state (16 atoms, 48 k-points, further k-points of its own for the field's response): 30 s on 16 vCPUs (AMD EPYC).", "phono3py and FourPhonon, phonon Boltzmann transport with three-phonon scattering and randomly sampled four-phonon processes, after a fit of force constants to given forces (16 atoms, 441 three-phonon q-points): 3.5 min on 16 vCPUs (AMD EPYC).", "Together these used 7.5 vCPU-hours."]}}